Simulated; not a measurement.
{"formula": "Ti2WCu", "space_group": "Fm-3m", "property": "plasma frequency and Fermi velocity", "method": {"name": "r²SCAN", "program": "The DFT code and BoltzTraP2 26.3.1", "known_error": "In our tests on 28 metals, its plasma frequencies missed the measured ones by 13% in the median and were mostly too high, most of all in the magnets Fe and FeSn, at 1.7 and 2.6 times the measured."}, "notes": ["BoltzTraP2 interpolated the bands from 286 irreducible k-points. The sums over the Fermi surface are at 300 K, without spin–orbit coupling. The plasma frequency is Drude's, unscreened. All electrons are taken to have one mean free path λ, which isn't calculated. Correlations that make electrons heavier are left out."], "values": {"plasma_frequency_eV": 4.54, "rms_fermi_velocity_1e5_m_per_s": 4.01, "resistivity_times_mean_free_path_1e-16_ohm_m2": 9.64}, "structure": {"cell": {"a": 6.21}, "sites": [["Ti", "8c", 0.25, 0.25, 0.25], ["W", "4a", 0, 0, 0], ["Cu", "4b", 0.5, 0.5, 0.5]], "relaxed_in": "r²SCAN", "starting_structure": "a calculated one from the Alexandria database"}, "ground_state": {"method": "r²SCAN", "program": "dft", "energy_above_hull_meV_per_atom": 102, "magnetic_order": "none"}, "notes_on_the_results": {"notes": ["On their own k-mesh, these sums have 0.73 states per eV and atom at the Fermi level."]}, "run_times": {"this_property": ["r²SCAN single point with band energies, 5 runs (4 atoms, 9×9×9 k-mesh): from 6 s (bands at 56 k-points) to 21 s (bands at 320 k-points) on 4 vCPUs (Intel Xeon), summing to 68 s.", "BoltzTraP2, band interpolation and Boltzmann transport, 3 runs (4 atoms, 3 bands): from 5 s (120 irreducible k-points) to 7 s (286 irreducible k-points) on 4 vCPUs (AMD EPYC), summing to 18 s.", "Together these used 5.7 vCPU-minutes."]}}